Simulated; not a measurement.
{"formula": "NaCa2GaCl6", "space_group": "R3", "property": "refractive index and optical absorption", "method": {"name": "r²SCAN+rVV10 by independent particles, moved to HSE06's gap, without excitons, local fields, phonons or spin–orbit coupling", "program": "dft", "known_error": "In our tests on 54 crystals with direct gaps over 1.2 eV, it missed the refractive index measured below the gap by 3% on average, while Abbe numbers were about a quarter too high, and absorption near the edge was often only half the measured."}, "notes": ["The onsets rest on HSE06's gap, which is too narrow in such halides, and leave out excitons, which lower a real edge and so take back part of that error. In our tests on five, that gap lay from 1.5 eV under the measured edge of absorption to 0.3 above it.", "Coordinates of k are in the reciprocal axes of the conventional cell.", "The remaining notes are on the crystal's structure and ground state.", "The gap of a halide in r²SCAN+rVV10 is typically 25 to 35% too narrow, by our tests."], "values": {"refractive_index_at_long_wavelengths": 1.75, "electronic_permittivity": 3.05, "refractive_index_at_589_nm": 1.78, "refractive_index_at_589_nm_by_polarisation": {"across c": 1.79, "along c": 1.77}, "birefringence_at_long_wavelengths": 0.02, "birefringence_at_589_nm": 0.021, "abbe_number": 29, "onset_of_direct_absorption_at_1_per_μm_eV": 4.88, "onset_above_band_gap_eV": 0.01, "onset_of_direct_absorption_at_10_per_μm_eV": 5.27, "direct_absorption_at_589_nm_per_μm": 0, "efficiency_of_an_ideal_solar_cell_0.5_μm_thick_by_direct_absorption_percent": 0.0}, "structure": {"cell": {"a": 7.111, "c": 18.485}, "sites": [["Na", "3a", 0, 0, 0], ["Ca", "3a", 0, 0, 0.2034], ["Ca", "3a", 0, 0, 0.6977], ["Ga", "3a", 0, 0, 0.4891], ["Cl", "9b", 0.0347, 0.3496, 0.2745], ["Cl", "9b", 0.0665, 0.7142, 0.7736]], "relaxed_in": "r²SCAN+rVV10", "starting_structure": "a calculated one from the Alexandria database"}, "ground_state": {"method": "r²SCAN+rVV10", "program": "dft", "energy_above_hull_meV_per_atom": 76, "magnetic_order": "none"}, "notes_on_the_results": {"notes": ["Every transition is moved up by 0.68 eV, which makes the least direct gap 4.87 eV, as in HSE06. That is also its band gap.", "The transition across r²SCAN+rVV10's least direct gap, at the zone-boundary point k = (0, 0, 1.5), is allowed: its Kane energy 2|p|²/m is 1.16 eV, as a mean over polarisations (0.00 across c and 3.5 along c).", "Some polarisation reaches 1 per μm at 4.87 eV, and at 5.23 eV all of them do, a spread of 0.37 eV. By axis, it is first reached at 5.23 eV across c and 4.87 eV along c.", "Up to 12 eV, the mean ε₂, smoothed by 0.1 eV, has peaks of 2.0 at 5.4 eV, 2.5 at 6.0 eV and 4.5 at 8.2 eV."]}, "run_times": {"this_property": ["HSE06 single point with band energies (10 atoms, 25 k-points, bands at 3 k-points): 26 s on 16 vCPUs (Intel Xeon).", "r²SCAN+rVV10 single point with independent-particle optics (10 atoms, 4×4×4 k-mesh, 101 bands, k·p interpolation between the k-points): 56 s on 4 vCPUs (Intel Xeon).", "r²SCAN+rVV10 single point with independent-particle optics (10 atoms, 4×4×4 k-mesh, 1 k-point for the optics, 35 empty bands): 57 s on 4 vCPUs (Intel Xeon).", "Together these used 14 vCPU-minutes."]}}